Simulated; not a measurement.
{"formula": "CaLa2MgNi", "space_group": "P4/mmm", "property": "plasma frequency and Fermi velocity", "method": {"name": "r²SCAN", "program": "The DFT code and BoltzTraP2 26.3.1", "known_error": "In our tests on 28 metals, its plasma frequencies missed the measured ones by 13% in the median and were mostly too high, most of all in the magnets Fe and FeSn, at 1.7 and 2.6 times the measured."}, "notes": ["BoltzTraP2 interpolated the bands from 322 irreducible k-points. The sums over the Fermi surface are at 300 K, without spin–orbit coupling. The plasma frequency is Drude's, unscreened. All electrons are taken to have one mean free path λ, which isn't calculated. Correlations that make electrons heavier are left out."], "structure": {"cell": {"a": 5.463, "c": 5.263}, "sites": [["Ca", "1a", 0, 0, 0], ["La", "2e", 0, 0.5, 0.5], ["Mg", "1c", 0.5, 0.5, 0], ["Ni", "1d", 0.5, 0.5, 0.5]], "relaxed_in": "r²SCAN", "starting_structure": "a calculated one from the Alexandria database"}, "values": {"plasma_frequency_eV": 3.34, "rms_fermi_velocity_1e5_m_per_s": 3.67, "resistivity_times_mean_free_path_1e-16_ohm_m2": 17.5, "lowest_plasma_frequency_eV": 2.93, "highest_plasma_frequency_eV": 3.53, "resistivity_times_mean_free_path_along_best_axis_1e-16_ohm_m2": 16.6, "resistivity_times_mean_free_path_along_worst_axis_1e-16_ohm_m2": 19.7}, "ground_state": {"method": "r²SCAN", "program": "dft", "energy_above_hull_meV_per_atom": 99, "magnetic_order": "none"}, "notes_on_the_results": {"notes": ["The plasma frequency is 3.53 eV in the ab plane and 2.93 along c, with a root mean square of 3.34. On their own k-mesh, these sums have 1.00 states per eV and atom at the Fermi level.", "The resistivity times λ is 16.6 × 10⁻¹⁶ Ω m² in the ab plane and 19.7 along c, with a harmonic mean of 17.5."]}, "run_times": {"this_property": ["r²SCAN single point with band energies, 2 runs (5 atoms, 288 k-points): 14 s (bands at 58 k-points) and 20 s (bands at 135 k-points) on 4 vCPUs (Intel Xeon).", "r²SCAN single point with band energies, 3 runs (5 atoms, 288 k-points): from 13 s to 15 s (both of those: bands at 320 k-points) on 16 vCPUs (Intel Xeon), summing to 42 s.", "BoltzTraP2, band interpolation and Boltzmann transport, 3 runs (5 atoms, 5 bands): from 2 s (58 irreducible k-points) to 4 s (322 irreducible k-points) on 4 vCPUs (AMD EPYC), summing to 9 s.", "Together these used 14 vCPU-minutes."]}}